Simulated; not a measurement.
{"formula": "CsLiUCl6", "space_group": "P312", "property": "magnetic ordering temperature, exchange couplings and magnons", "method": {"name": "r²SCAN+U (U = 1 eV on uranium) fit to collinear orders' energies, with a classical Monte Carlo", "program": "The DFT code and UppASD 6.0.2", "known_error": "Our tests had too few crystals with such spins to give its error."}, "notes": ["These values belong to the calculated collinear order, which may well not be the real one, and another order would have others.", "The couplings are from the energies of collinear orders, with the relaxed crystal held. 10 runs were made, in cells of up to 36 atoms. The k-meshes have 12 to 32 points.", "The Curie–Weiss temperature is much rougher than an ordering temperature, and can have the wrong sign where couplings compete.", "With the same couplings, quantum spins S would have mean-field and Curie–Weiss temperatures (S + 1)/S times as large as these classical ones.", "With a U the couplings and magnons may still be too strong. Classical spins order too low, which can hide that in the temperature.", "The remaining notes are on the crystal's structure and ground state.", "The ground state's moments on uranium are the spins alone, without the orbital moments that spin–orbit coupling brings. The real moments on uranium, and their order, may be quite different, or they may vanish.", "In our tests on UO₂, CeO₂ and CeF₃, the gap in r²SCAN+U was about 1 to 3 eV too narrow (against the measured gaps in Chen and Kaltsoyannis, J. Phys. Chem. C 126, 11426, 2022; Lukens et al., Chemical Science, 2023; and Itoh et al., Journal of Luminescence, 2009).", "With spin–orbit coupling a gap in r²SCAN+U is usually too narrow, so it needn't be nearer the real one than the gap without.", "r²SCAN+U can choose the wrong magnetic order, or give one to a crystal that really has none."], "caution": "Some of these results are doubtful; see the notes after them.", "values": {"curie_temperature_K": null}, "structure": {"cell": {"a": 6.77, "c": 7.887}, "sites": [["Cs", "1a", 0, 0, 0], ["Li", "1d", "1/3", "2/3", 0.5], ["U", "1f", "2/3", "1/3", 0.5], ["Cl", "6l", 0.3693, -0.0033, 0.3076]], "relaxed_in": "r²SCAN+U (U = 1 eV on uranium)", "starting_structure": "a calculated one from the Alexandria database"}, "ground_state": {"method": "r²SCAN+U", "program": "dft", "energy_above_hull_meV_per_atom": 18, "magnetic_order": "ferromagnetic", "kind_of_order_is_decided_in_this_method": false}, "notes_on_the_results": {"notes": ["Because of the f moments of U, none of the figures below is given as a value.", "They are fitted to E = −Σ J e·e over pairs of unit vectors, so a positive J favours parallel spins. There are 2 couplings, out to 7.9 Å, which take in those of longer bonds. Of the couplings, 1 is too small to tell from none, and taken as none. The fit misses the energies by 0.00 meV per spin, where those energies span 0.15 meV per spin. The spins are U 2.0 μB, by the orders' net moments. Spin–orbit coupling is left out, and the functional describes the f moments of U badly, so what follows may be far from the truth.", "The chief couplings in meV, each with the first atom's number of such neighbours: U–U +0.04 (6 at 6.77 Å).", "All of one atom's couplings add up to: U +0.22 meV.", "In the model this order is stable against every small turn, so no spiral, canting or other order lies lower.", "In a classical Monte Carlo (UppASD) it orders at 0.41 K, against 0.85 K in mean field. In one direction its order has next to no stiffness, since its layers or chains are hardly coupled or since couplings cancel, and a lone layer or chain of such spins never quite orders. So the Monte Carlo's figure is only an estimate: the temperature at which the order spreads across the finite sample that was simulated, or across one of its layers. Whether and where the real crystal orders would depend on its anisotropy and on quantum fluctuations, which are left out. The Curie–Weiss temperature is +0.85 K for these classical spins.", "Magnons, by UppASD's linear spin-wave theory without anisotropy: their band is 0.33 meV wide, and some spins twist almost freely, at least in one direction, so no stiffness is given for the long waves.", "The remaining notes are on the crystal's structure and ground state.", "The magnetic order is undecided, since the lowest states are too close to rank with confidence."]}, "run_times": {"this_property": ["r²SCAN+U single point, 6 runs (spin-polarised): from 26 s (18 atoms, 24 k-points) to 97 s (36 atoms, 12 k-points) on 16 vCPUs (Intel Xeon), summing to 5.5 min.", "r²SCAN+U single point, 4 runs (18 atoms, spin-polarised): from 61 s (32 k-points) to 3.1 min (18 k-points) on 4 vCPUs (Intel Xeon), summing to 7.7 min.", "UppASD, classical Heisenberg Monte Carlo temperature scan with the model's ground state and spin waves (1 spin and 3 couplings per cell, supercells of some thousands of spins): 35 s on 16 vCPUs (AMD EPYC).", "Together these used 2.1 vCPU-hours."]}}